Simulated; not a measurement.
{"material": "amorphous Ge₃₇Se₅₇Te₆", "family": "selector and phase-change alloys", "design": {"base": "Se", "second": "Ge", "second_percent": 37, "third": "Te", "third_percent": 6, "fourth": null, "fourth_percent": 0}, "nominal_atomic_percent": {"Ge": 37.0, "Se": 57.0, "Te": 6.0}, "method": "A learned potential (a NEP) cooled 6 melts of about 100 atoms (starting temperature 1200 K) at 0.7 K/ps, under 0.3 GPa, and another, PET-MAD, annealed them. r²SCAN+rVV10 then relaxed each glass's atoms and volume at 0 K. The melts were cooled under a load, which was chosen to bring six trial glasses near their measured densities. So fast a quench leaves more disorder than a real glass has, and the composition may really crystallise or unmix. VASP then calculated the cells in r²SCAN+rVV10 at one k-point, without spin. A cell counts as relaxed if no force is over 0.15 eV/Å. A learned potential proposes how the ions follow a strain or a field, and directions in which it slides are pinned. That can leave one cell's modulus a fifth too high. The moduli are Voigt's averages, an upper bound. Neighbours are counted within 0.4 Å of the sum of their covalent radii but not across four-membered rings, and their means are over the atoms. The mean bond length averages each kind of bond's median. The formation energy is from the elements' crystals and molecules, whose runs had their own cutoff and k-meshes, with no correction. The electrons' responses are plain r²SCAN's. The spectrum is of independent electrons on a finer mesh, with the empty bands raised by HSE06's shift. Tauc's line is fitted where α is 100,000 to 400,000 per cm. The index is at 1550 nm, from that spectrum alone. The index leaves out the defects' absorption, below the Tauc gap or under 0.25 eV in r²SCAN. A nearly gapless cell's index can be a fifth from the others'.", "check_against_measurements": {"summary": "Against measurements on chalcogenide films and glasses, this method's mean error, and its root-mean-square error in a change, were: density 3% low and 4% (32 cases, and 1 with no value); Young's modulus 14% low and 20% (32 cases); index 7% high and 11% (18 cases); dielectric constant κ 4% high and 24% (8 cases, and 2 with no value); Tauc gap 22% low and 29% (27 cases). Over amorphous materials of all sorts, they were 1% high and 2% for 50 bond lengths, and 1% high and 13% for 53 coordination numbers. Between like materials the Tauc gap did no better than predicting no change. There were too few cases to judge dielectric constant κ. No formation energy or thermal conductivity was compared.", "properties": {"density": {"bar": "met", "least_change_taken_as_resolved": "10%"}, "Young's modulus": {"bar": "missed, with an error in a change of 20%, against a bar of 13% and 44% for predicting no change", "least_change_taken_as_resolved": "22%"}, "refractive index": {"bar": "missed, with an error in a change of 11%, against a bar of 3.5% and 22% for predicting no change", "least_change_taken_as_resolved": "13%"}, "mean bond length": {"bar": "missed, with an error in a change of 2.7% among films, against a bar of 2% and 22% for predicting no change", "least_change_taken_as_resolved": "4%"}, "mean coordination number": {"bar": "missed, with an error in a change of 13% (15% among films), against a bar of 10% and 69% for predicting no change", "least_change_taken_as_resolved": "17%"}}, "failed": {"Tauc gap, between like materials": "an error in a change of 29%, against a bar of 9% and 24% for predicting no change"}}, "remarks": ["Tauc's line is fitted to the cells' mean r²SCAN spectrum of independent electrons, raised by that much, where α is 100,000 to 400,000 cm⁻¹."], "density_g_per_cm3": {"mean": 4.421, "standard_error": 0.027, "cells": 6}, "youngs_modulus_gpa": {"mean": 19.664, "standard_error": 0.491, "cells": 6}, "refractive_index": {"mean": 2.744, "standard_error": 0.025, "cells": 4}, "static_dielectric_constant": {"mean": 10.954, "standard_error": 0.362, "cells": 3}, "tauc_gap_ev": {"mean": 1.285, "standard_error": 0.058, "cells": 4}, "mean_coordination": {"mean": 2.713, "standard_error": 0.007, "cells": 6}, "mean_bond_length_angstrom": {"mean": 2.417, "standard_error": 0.001, "cells": 6}, "formation_energy_ev_per_atom": {"mean": -0.167, "standard_error": 0.002, "cells": 6}, "reuss_lower_bound_on_youngs_modulus_gpa": 18.171, "neighbours": {"Ge": {"Ge": {"number": 0.207, "median_distance_angstrom": 2.524}, "Se": {"number": 3.185, "median_distance_angstrom": 2.39}, "Te": {"number": 0.342, "median_distance_angstrom": 2.626}}, "Se": {"Ge": {"number": 2.067, "median_distance_angstrom": 2.39}, "Te": {"number": 0.02, "median_distance_angstrom": 2.574}}, "Te": {"Ge": {"number": 2.111, "median_distance_angstrom": 2.626}, "Se": {"number": 0.194, "median_distance_angstrom": 2.574}}}, "spectrum": {"note": "Near and below the gap it includes the defect states that so fast a quench leaves.", "photon_energy_ev": [0.3, 0.8, 1.3, 1.8, 2.3, 2.8, 3.3, 3.8, 4.3], "epsilon_2": [0.0, 2.123, 0.305, 1.397, 3.367, 5.11, 6.147, 6.824, 7.596]}, "notes_on_the_results": {"remarks": ["Cell 4 gave no response to a field. Its ε∞ was very uneven or far too large, as a level in the gap can make it, and is left out.", "HSE06's highest filled and lowest empty levels at Γ, which may be a defect's, lie 1.27, 1.39, 1.44, 1.28 eV apart in the cells. It puts the six levels on each side of the gap 0.49 eV further apart, on average, than r²SCAN does.", "The cells' own indices are 2.693, 2.722, 2.750, 2.810, and those cells' mean density is 4.417 g/cm³."]}, "run_times": ["melt and quench on a learned NEP in LAMMPS, and an anneal on PET-MAD-S 1.6, 6 runs (100 atoms): 1,077 to 1,268 s each on 4 vCPUs (AMD EPYC).", "r²SCAN+rVV10 relaxation in VASP, 6 runs (100 atoms): 302 to 1,131 s each on 16 vCPUs (AMD EPYC).", "r²SCAN response to a field in VASP, 4 runs (100 atoms): 936 to 2,833 s each on 16 vCPUs (AMD EPYC, Intel Xeon).", "r²SCAN+rVV10 force constants in VASP, 4 runs (100 atoms): 511 to 644 s each on 16 vCPUs (AMD EPYC).", "r²SCAN+rVV10 elastic constants in VASP, 6 runs (100 atoms): 714 to 2,853 s each on 16 vCPUs (AMD EPYC).", "HSE06 levels in VASP, 4 runs (100 atoms): 170 to 334 s each on 16 vCPUs (AMD EPYC, Intel Xeon).", "r²SCAN optical spectrum in VASP, 4 runs (100 atoms): 442 to 836 s each on 16 vCPUs (AMD EPYC)."]}